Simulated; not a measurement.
{"formula": "ScFeNiAl", "space_group": "F-43m", "property": "optical response and colour of a metal", "method": {"name": "r²SCAN", "program": "dft", "known_error": "In our tests on 21 metals, its reflectance near 633 nm missed the measured one by 4 percentage points in the median, but by 19 to 28 in copper, TiN and AuAl₂, and in an earlier test by 38 in VN."}, "notes": ["The spectrum is that of independent particles, without local fields or spin–orbit coupling. The free electrons' damping isn't calculated, but taken as 0.1 eV. The transitions between bands are smeared by 0.1 eV, and their lifetimes, which would smooth peaks and dips, are left out.", "A reflectance is a flat surface's at normal incidence, and the colour is that of its mirror reflection in daylight. They and ε are means over polarisations. The film is free-standing and has that mean ε, and the sunlight is AM1.5G. The sphere is far smaller than the wavelength, and a value for a range is a mean over photon energy.", "These are the figures of the magnetic order that is given, and can change much with that order. The plasma energy and colour can be far off if the moments are false. Its magnetic order, with its orbitals, has less symmetry than the structure, and so adds to any difference between polarisations. Domains, or warmth, would average that part out.", "The lowest plasmon is taken as the first energy at which ε₁ rises through zero with an ε₂ under 2, or under 5 if that zero is sharp. The strongest peak of energy loss can lie far higher. Over 8 eV ε₁ often grazes zero, so the plasmon can be many eV wide, and another zero could have counted. Its energy hasn't been tested against measurement.", "The remaining notes are on the crystal's structure and ground state.", "r²SCAN puts the magnetic metals Cr, Fe and Co too low in energy beside many of their compounds, so one that has been made can seem unstable, most of all where that element is among its competing phases.", "r²SCAN can give a metal moments that are too large, or that the real one lacks, and can choose the wrong order."], "caution": "The crystal's structure or ground state is in some doubt; see the notes after the results.", "values": {"unscreened_plasma_energy_of_free_electrons_eV": 1.93, "polarisation_of_plasmon_and_onset": "in the direction in which the crystal conducts best", "lowest_plasmon_eV": 15.33, "interband_onset_eV": null, "reflectance_percent": {"450 nm": 45, "550 nm": 46, "633 nm": 54, "650 nm": 54}, "permittivity_at_633_nm": {"ε1": -3.3, "ε2": 15}, "interband_ε2": {"0.5 eV": 98, "0.75 eV": 53, "1 eV": 41, "1.25 eV": 30, "1.5 eV": 24, "2 eV": 15, "3 eV": 11, "5 eV": 10}, "plasmonic_quality_−ε1/ε2_at_633_nm": 0.21, "colour_CIELAB": {"L*": 75, "a*": 5, "b*": 3, "C*": 5}, "sunlight_absorbed_by_an_opaque_piece_percent": 43, "daylight_through_a_10_nm_film_percent": 33, "width_of_hyperbolic_range_eV": null, "absorption_of_a_small_sphere_in_water_um2_per_um3": {"400 to 700 nm": 18, "700 to 1350 nm": 5.5}, "mean_interband_ε2_from_800_to_2500_nm": 45}, "structure": {"cell": {"a": 6.076}, "sites": [["Sc", "4a", 0, 0, 0], ["Fe", "4c", 0.25, 0.25, 0.25], ["Ni", "4d", 0.75, 0.75, 0.75], ["Al", "4b", 0.5, 0.5, 0.5]], "relaxed_in": "r²SCAN", "starting_structure": "a calculated one from the Open Quantum Materials Database"}, "ground_state": {"method": "r²SCAN", "program": "dft", "energy_above_hull_meV_per_atom": 148, "magnetic_order": "antiferromagnetic"}, "notes_on_the_results": {"notes": ["The free electrons' plasma energy is 1.93 eV (2.2 along a, 2.2 along b and 1.3 along c). The plasmon is given for light polarised in the direction in which the crystal conducts best. That polarisation's ε₁ first rises through zero at 0.21 eV, but with an ε₂ of 198 that is too damped to count as a plasmon. The lowest zero that is sharp, or has little loss, is the plasmon at 15.33 eV.", "For light polarised in the direction in which the crystal conducts best, the ε₂ of the transitions between bands is already over 1 at 0.3 eV, the lowest energy that is looked at, so no onset is given. A clear window, in which it stays under 1 just above the plasmon, is looked for only where the plasmon lies under 5 eV.", "At 633 nm, by axis, ε is −10 + 17i along c, 0.09 + 14i along b and 0.09 + 14i along a. Depending on the polarisation, the reflectance runs from 48 to 65%, a contrast of 17 points.", "The absorption of a small sphere of it in water has no strong, clear peak between 0.5 and 5 eV, but rises to 47 μm² per μm³ by 5 eV. The sphere's plasmon needs ε₁ near −3.5 and a small ε₂.", "From 0.51 eV to 1.59 eV, ε₁ is negative for one polarisation and positive for another, and that is the widest of several such stretches. But to count as hyperbolic it has to be larger in size than ε₂ in both, and no such range is 0.05 eV wide. Within that stretch it comes nearest at 0.80 eV, where ε is −18 + 51i at 34° from a and 15 + 46i along c.", "The order of its spins splits polarisations that the structure makes alike, so its contrast between polarisations and any hyperbolic range may owe something to that order, and aren't given as values.", "The remaining notes are on the crystal's structure and ground state.", "In its magnetic order, a distortion strains the crystal by up to 1.7%, which is averaged out in the structure that is given."]}, "run_times": {"this_property": ["r²SCAN single point with independent-particle optics (16 atoms, 1,024 k-points, 228 bands, k·p interpolation between the k-points, spin-polarised): 5.2 min on 16 vCPUs (AMD EPYC)."]}}